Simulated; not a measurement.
{"material": "amorphous Ti₃₈Ba₃₁Nb₃₁ oxide", "nominal_atomic_percent": {"Ba": 10.9, "Nb": 10.9, "O": 64.85, "Ti": 13.36}, "how_its_cells_were_made": "The learned potential PET-MAD-S 1.6 cooled 6 melts of about 100 atoms (starting temperature 3700 to 4400 K) at 81 to 96 K/ps, with its pressure corrected to DFT's, to 45% of their starting temperature, and then to 300 K in a few ps. VASP, in r²SCAN+rVV10 without spin, then relaxed each glass's atoms and volume at 0 K. Springs kept the hot anions from pairing. So fast a quench leaves more disorder than a real glass has, and the composition may really crystallise or unmix.", "cell": "Number 2 of 6. One cell's values scatter about the glass's.", "atoms_in_the_cell": {"Ba": 11, "Nb": 12, "O": 67, "Ti": 13}, "structure": {"method": "A learned potential's quench, last relaxed in r²SCAN+rVV10 by our DFT code.", "cubic_cell_side_angstrom": 11.538, "positions_angstrom": {"Ba": [[8.88, 0.91, 10.61], [2.67, 2.59, 10.3], [9.75, 10.46, 6.37], [3.1, 6.74, 4.92], [6.0, 4.39, 7.6], [3.43, 3.13, 3.23], [2.81, 11.05, 6.79], [5.0, 10.7, 11.45], [5.99, 9.63, 3.61], [0.67, 7.44, 1.54], [9.8, 4.32, 0.81]], "Nb": [[2.63, 3.82, 7.01], [2.21, 10.34, 2.94], [0.27, 7.92, 8.15], [6.47, 1.94, 2.24], [5.17, 8.48, 7.45], [6.55, 7.2, 11.18], [0.1, 4.39, 4.93], [8.9, 11.53, 2.93], [0.35, 0.73, 0.87], [1.22, 10.46, 10.13], [0.19, 1.87, 7.8], [5.91, 3.54, 11.3]], "O": [[0.41, 5.29, 3.44], [1.88, 9.14, 8.63], [10.61, 6.45, 10.71], [7.9, 7.61, 9.88], [8.75, 7.68, 5.83], [6.8, 11.39, 9.72], [1.51, 6.7, 9.23], [5.35, 5.74, 4.12], [0.84, 10.22, 1.71], [4.6, 8.88, 5.76], [5.43, 0.52, 6.6], [6.36, 5.29, 10.63], [7.58, 2.82, 0.36], [11.43, 8.89, 9.92], [1.81, 11.42, 4.46], [5.37, 6.56, 1.36], [7.85, 0.57, 7.18], [2.26, 8.6, 3.44], [9.78, 8.28, 8.32], [6.88, 8.71, 0.86], [5.56, 2.72, 9.76], [8.16, 4.94, 3.48], [4.79, 10.12, 8.39], [1.33, 0.27, 8.86], [7.39, 7.36, 3.38], [7.6, 2.93, 5.72], [2.01, 0.33, 11.45], [3.92, 10.68, 2.35], [7.68, 11.41, 4.64], [9.96, 0.49, 1.49], [10.69, 3.25, 6.82], [11.17, 11.09, 10.96], [9.91, 7.22, 2.97], [2.76, 6.95, 11.43], [7.19, 0.19, 1.84], [11.42, 2.26, 0.05], [1.07, 1.39, 2.57], [6.07, 3.92, 2.14], [2.74, 9.44, 10.87], [2.35, 2.01, 7.4], [10.36, 1.04, 8.58], [4.06, 4.13, 0.3], [8.04, 6.43, 0.95], [11.12, 6.05, 7.87], [0.92, 3.62, 8.68], [9.68, 8.67, 0.48], [0.41, 8.63, 6.52], [8.32, 2.19, 3.12], [1.04, 4.71, 11.28], [1.41, 5.16, 6.15], [2.88, 5.66, 2.44], [3.77, 7.44, 8.09], [8.7, 9.7, 2.86], [8.38, 5.63, 7.72], [10.07, 4.2, 9.53], [1.38, 2.85, 4.91], [7.15, 9.35, 7.55], [10.55, 2.85, 4.17], [3.98, 3.92, 5.78], [5.13, 1.8, 0.91], [5.03, 7.89, 10.35], [3.55, 4.43, 8.43], [9.8, 5.12, 5.29], [5.68, 1.63, 3.88], [0.21, 0.78, 6.25], [10.41, 0.18, 4.11], [6.34, 6.96, 7.31]], "Ti": [[6.87, 1.14, 5.69], [8.9, 6.61, 4.28], [8.14, 7.46, 7.54], [3.0, 7.88, 9.83], [0.42, 1.26, 4.37], [0.41, 5.16, 9.77], [3.7, 5.82, 0.94], [9.78, 7.95, 10.35], [6.5, 11.08, 8.04], [6.4, 5.69, 2.8], [8.49, 8.06, 1.75], [8.78, 3.45, 4.43], [9.95, 4.69, 7.83]]}}, "density": {"method": "The volume that VASP's r²SCAN+rVV10 gave after the learned potential's quench.", "known_error": "It was 4% from the measured density (root mean square) in 45 oxide glasses and dense films.", "g_per_cm3": 4.67}, "thermal_conductivity": {"method": "Calculated by the harmonic theory of Allen and Feldman, in r²SCAN+rVV10 without spin, by our plane-wave PAW DFT code. That relaxed the cell's atoms again at its volume, to 0.003 eV/Å, and found its force constants by perturbation theory, at 500 eV and Γ. They were interpolated to 4×4×4 wavevectors, with the long-ranged forces of the Born charges. A mode's diffusivity sums its couplings to the others by the heat flux, and we gave that sum's delta function a Gaussian's standard deviation of 0.99 meV, which is four spacings of the lower half of the modes. The modes have Bose–Einstein statistics, and the structure is frozen at every temperature. Anharmonicity, the long free paths of sound waves, any electrons' heat and a film's interfaces are left out.", "known_error": "It usually reads low, and it failed its check on films. For about 55 bulk oxide glasses at room temperature, it gave a median 0.8 of the measured value, and 0.65 to 1.1 for eight in ten. About a quarter of those were measured as diffusivities, which we multiplied by our own heat capacities. For 19 oxide and nitride films the median was 0.8 too, but that range was 0.5 to 1.6, and it predicted the changes between one laboratory's films no better than assuming none. In–Zn and In–Ga–Zn oxides read 0.45 to 0.75, and no oxide of Hf or Zr could be checked. Other temperatures are nearly unchecked, and the cold values can be much lower still, as Si₃N₄'s was at 100 K.", "cautions": ["Some of these results are doubtful; see the notes after them."], "at_300_k_w_per_m_k": 0.654, "along_x_y_and_z_at_300_k_w_per_m_k": [0.644, 0.657, 0.66], "by_temperature_w_per_m_k": {"100 K": 0.355, "150 K": 0.469, "200 K": 0.551, "250 K": 0.611, "300 K": 0.654, "400 K": 0.709, "500 K": 0.741, "600 K": 0.76}, "notes_on_the_results": {"cautions": ["In this cell, some interpolated modes away from Γ are imaginary, and are left out."]}}, "dielectric_response": {"method": "Perturbation theory in r²SCAN+rVV10 by our DFT code, on a shifted 2×2×2 mesh, with the ions' part from the harmonic modes at Γ. One soft mode can dominate that part in a cell.", "known_error": "These weren't themselves checked against measurements. In 356 oxide cells both constants were a median 2% above those of a method in VASP, whose static constant erred by about 25% against measured oxides. That one was 1.6 to 1.8 times too high for five of nine films with much La or Zr, and only 0.4 to 0.6 of the four highest measured constants, those of Nb₂O₅, SrTa₂O₆, LaLuO₃ and a bismuth borate.", "electronic_dielectric_constant": 4.13, "static_dielectric_constant": 19.9, "mean_born_charges_e": {"Ba": 2.91, "Nb": 5.35, "O": -2.33, "Ti": 4.6}}, "run_times": ["r²SCAN+rVV10 relaxation, perturbation theory with a field and Allen–Feldman sums in our DFT code (103 atoms): 708 s on 16 vCPUs (AMD EPYC)."]}